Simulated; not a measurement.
{"formula": "Zn5Ga2Al", "space_group": "Pbam", "property": "plasma frequency and Fermi velocity", "method": {"name": "r²SCAN", "program": "The DFT code and BoltzTraP2 26.3.1", "known_error": "In our tests on 28 metals, its plasma frequencies missed the measured ones by 13% in the median and were mostly too high, most of all in the magnets Fe and FeSn, at 1.7 and 2.6 times the measured."}, "notes": ["BoltzTraP2 interpolated the bands from 14190 irreducible k-points. The sums over the Fermi surface are at 300 K, without spin–orbit coupling. The plasma frequency is Drude's, unscreened. All electrons are taken to have one mean free path λ, which isn't calculated. Correlations that make electrons heavier are left out."], "structure": {"cell": {"a": 5.588, "b": 11.124, "c": 3.926}, "sites": [["Zn", "2a", 0, 0, 0], ["Zn", "4g", 0.0008, 0.2487, 0], ["Zn", "4h", 0.2473, 0.8739, 0.5], ["Ga", "4h", 0.2499, 0.1255, 0.5], ["Al", "2c", 0, 0.5, 0]], "relaxed_in": "r²SCAN", "starting_structure": "a calculated one from the Alexandria database"}, "values": {"plasma_frequency_eV": 10.49, "rms_fermi_velocity_1e5_m_per_s": 15.2, "resistivity_times_mean_free_path_1e-16_ohm_m2": 7.01, "lowest_plasma_frequency_eV": 10.02, "highest_plasma_frequency_eV": 11.11, "resistivity_times_mean_free_path_along_best_axis_1e-16_ohm_m2": 6.3, "resistivity_times_mean_free_path_along_worst_axis_1e-16_ohm_m2": 7.6}, "ground_state": {"method": "r²SCAN", "program": "dft", "energy_above_hull_meV_per_atom": 63, "magnetic_order": "none"}, "notes_on_the_results": {"notes": ["The plasma frequency is 11.11 eV along c, 10.30 along a and 10.02 along b, with a root mean square of 10.49. On their own k-mesh, these sums have 0.28 states per eV and atom at the Fermi level.", "The resistivity times λ is 6.30 × 10⁻¹⁶ Ω m² along c, 7.25 along a and 7.60 along b, with a harmonic mean of 7.01."]}, "run_times": {"this_property": ["r²SCAN single point with band energies, 46 runs (16 atoms, 180 k-points): from 12 s (bands at 64 k-points) to 39 s (bands at 676 k-points) on 16 vCPUs, summing to 22 min.", "BoltzTraP2, band interpolation and Boltzmann transport, 5 runs (16 atoms): from 19 s (14 bands, 64 irreducible k-points) to 70 s (16 bands, 2,608 irreducible k-points) on 4 vCPUs (AMD EPYC), summing to 2.8 min.", "BoltzTraP2, band interpolation and Boltzmann transport, 2 runs (16 atoms, 16 bands): 3.3 min (6,936 irreducible k-points) and 14 min (14,190 irreducible k-points) on 32 vCPUs (Intel Xeon).", "Together these used 15 vCPU-hours."]}}